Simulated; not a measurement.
{"formula": "GeO2", "space_group": "P3_121", "property": "surface energy and band edges", "of": {"face": "(1 0 -1 0)", "termination": "Ge, with O at 0.24 Å beneath it as cut"}, "method": {"name": "r²SCAN on a slab, with HSE06 for the band edges that are marked so", "program": "dft", "known_error": "In our tests on ten faces, ionisation energies were on average 0.4 eV off in HSE06 and 0.8 in r²SCAN, and up to 1.1 and 1.7 too low (MgO), and seven faces' affinities 0.3 and 0.4 eV off on average, and up to 0.9 and 1.2; the surface energy is untested."}, "notes": ["The band edges are the crystal's own, and leave out the face's states in the gap.", "The cut breaks 14.1 Ge–O (1.75 Å) bonds per nm², for the two new faces together.", "The slab is bare and stoichiometric. A learned potential (PET-OMat) chose its cut and starting positions, from which r²SCAN relaxed it, with its middle held. A reconstruction may have been missed.", "The remaining notes are on the crystal's structure and ground state.", "A real form can lie above another if it is made at high pressure or temperature. DFT can also misrank two forms, as r²SCAN puts rutile above anatase, and hcp Co above bcc.", "The gap in r²SCAN is typically 20 to 30% too narrow, by our tests."], "caution": "Some of these results are doubtful; see the notes after them.", "values": {"surface_energy_J_per_m2": 1.78, "ionisation_energy_eV": 10.05, "electron_affinity_eV": 5.84, "ionisation_energy_hse06_eV": 11.02, "electron_affinity_hse06_eV": 5.55, "gap_at_face_eV": 2.39, "filled_surface_states_above_valence_top_eV": 1.83, "tensile_surface_stress_averaged_over_directions_N_per_m": -0.1, "outer_atoms_move_out_from_slab_middle_A": {"Ge": -0.49}}, "structure": {"cell": {"a": 4.988, "c": 5.675}, "sites": [["Ge", "3a", 0.451, 0, "1/3"], ["O", "6c", 0.093, 0.6968, 0.4232]], "relaxed_in": "r²SCAN", "starting_structure": "a measured one from the Crystallography Open Database", "slab": {"atoms": 45, "thickness_A": 21.6, "surface_cell": {"a": 4.99, "b": 5.67, "gamma": 90.0}}}, "ground_state": {"method": "r²SCAN", "program": "dft", "energy_above_hull_meV_per_atom": 58, "magnetic_order": "none"}, "notes_on_the_results": {"notes": ["Relaxing forms new Ge–O bonds of 1.76 Å in place of severed ones.", "It moves Ge atoms by up to 1.5 Å, so the values are of a face that has rearranged, and may no longer end as it was cut.", "Those states suggest that broken Ge–O bonds are left dangling, and a face that rebonds can have a far lower energy and other band edges.", "Another cut of this face, which the learned potential puts about as low or lower, wasn't calculated to the end or failed a check.", "The remaining notes are on the crystal's structure and ground state.", "The crystal lies 58 meV per atom above another structure of this formula, one from the Materials Project in space group P4_2/mnm."]}, "run_times": {"this_property": ["The learned potential PET-OMat, first guess at the structure, which DFT may not use (9 atoms): 16 s on 4 vCPUs (AMD EPYC).", "The learned potential PET-OMat, screening and relaxations of candidate slabs, 3 runs (at most 128 atoms): from 1.7 min (1 face) to 7.0 min (13 faces) on 16 vCPUs, summing to 11 min.", "r²SCAN relaxation in a fixed cell, 6 runs (cell with vacuum): from 20 s (27 atoms, 16 k-points, 4 steps) to 4.4 min (54 atoms, 8 k-points, 11 steps) on 16 vCPUs (AMD EPYC), summing to 11 min.", "r²SCAN single point, 9 runs: from 5 s (9 atoms, 5×5×5 k-mesh) to 56 s (27 atoms, 15 k-points, cell with vacuum) on 4 vCPUs, summing to 5.1 min.", "r²SCAN single point, 3 runs (cell with vacuum): from 27 s (45 atoms, 15 k-points) to 45 s (54 atoms, 10 k-points) on 16 vCPUs (AMD EPYC), summing to 1.7 min.", "r²SCAN single point with band energies, 2 runs (45 atoms, cell with vacuum): 61 s (20 k-points, bands at 28 k-points) and 2.6 min (15 k-points, bands at 26 k-points) on 16 vCPUs (AMD EPYC).", "r²SCAN single point with band energies, 2 runs (9 atoms, bands at 1 k-point): 7 s (4×4×4 k-mesh) and 7 s (72 k-points) on 4 vCPUs (Intel Xeon).", "HSE06 single point with band energies (9 atoms, 4×4×4 k-mesh, bands at 2 k-points): 19 s on 16 vCPUs (Intel Xeon).", "HSE06 single point, 2 runs (27 atoms, 9 k-points, cell with vacuum): 2.0 to 2.7 min each on 16 vCPUs (AMD EPYC).", "Together these used 8.8 vCPU-hours.", "These runs were for 4 cuts of its faces together."]}}